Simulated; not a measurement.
{"formula": "CuInS2", "space_group": "I-42d", "property": "relaxed structure and ground state", "method": {"name": "PBE0", "program": "dft", "in_general": "The crystal is relaxed with density functional theory in a plane-wave PAW code, using PBE0, a hybrid functional with a quarter of exact exchange, with spin. DFT starts from a learned potential's guess (PET-MAD or PET-OMat) where that lies near the starting structure, and from the starting structure too where the guess goes far. A few collinear magnetic orders are tried wherever a moment survives, and the relaxation keeps the starting symmetry unless such an order lowers it. All this is at 0 K, for perfectly ordered crystals, without zero-point energy, spin–orbit coupling, a Hubbard U or long-range dispersion forces. Here r²SCAN relaxes each crystal first and searches its magnetic orders. PBE0 then relaxes it again on a coarser k-mesh, and its energy is corrected to the usual mesh by the change that r²SCAN shows between the two. In HSE06, where we tested it, that leaves an error of about 2 meV per atom in an insulator, and up to 20 in a metal. Where both functionals give a crystal no moments and a gap of over 0.15 eV, and r²SCAN shows that the coarser mesh displaces its structure, that is corrected in the same way.", "caveats": ["PBE0 is meant for wide gaps. In our tests, those that it put under 5 eV were 0.5 eV too wide on average, though ZnO's and AgCl's were a little too narrow."]}, "structure": {"cell": {"a": 5.544, "c": 11.192}, "sites": [["Cu", "4a", 0, 0, 0], ["In", "4b", 0, 0, 0.5], ["S", "8d", 0.2293, 0.25, 0.125]], "relaxed_in": "PBE0", "starting_structure": "a measured one from the Crystallography Open Database", "before_relaxation": {"space_group": "I-42d", "cell": {"a": 5.523, "c": 11.12}, "sites": [["Cu", "4a", 0, 0, 0], ["In", "4b", 0, 0, 0.5], ["S", "8d", 0.214, 0.25, 0.125]]}}, "values": {"volume_Å3_per_atom": 21.5, "density_g_per_cm3": 4.68, "formation_energy_eV_per_atom": -0.654, "band_gap_eV": 1.94, "least_direct_gap_eV": 1.94, "magnetic_order": "none"}, "measured": ["Measured at an unlisted temperature: a = 5.523 Å and c = 11.120 Å (Brandt et al., Solid State Communications, 1973; COD 9009929). The relaxed volume is 1.4% larger. In the measured cell, the relaxed fractional coordinates put every atom within 0.09 Å of its measured place."], "notes_on_the_results": {"notes": ["Relaxed CuInS₂: space group I-42d, 8 atoms in the primitive cell, 21.50 Å³ per atom, 4.68 g/cm³", "Neighbours: Cu has 4 S at 2.34 Å [CuS₄ tetrahedron]. In has 4 S at 2.48 Å [InS₄ tetrahedron]. S has 2 Cu at 2.34 Å and 2 In at 2.48 Å. The shortest Cu–In distance is 3.92 Å, Cu–Cu 3.94 Å and In–In 3.94 Å.", "Formation energy: −0.654 eV per atom, from fcc Cu (space group Fm-3m), tetragonal In (space group I4/mmm) and orthorhombic S₈ (space group Fddd).", "Magnetism: no moments. No lower state with moments came from a search in r²SCAN, or from a start with high spins in PBE0.", "r²SCAN had relaxed the crystal to 21.21 Å³ per atom.", "Band gap (PBE0): 1.94 eV, direct, at Γ. On this structure r²SCAN's gap is 0.42 eV, and direct. PBE0 is meant for wide gaps. In our tests, those that it put under 5 eV were 0.5 eV too wide on average, though ZnO's and AgCl's were a little too narrow."]}, "run_times": {"this_calculation": ["r²SCAN single point, 7 runs (8 atoms): from 6 s (75 k-points) to 14 s (256 k-points) on 4 vCPUs, summing to 69 s.", "r²SCAN relaxation (8 atoms, 147 k-points, 4 steps): 66 s on 4 vCPUs (Intel Xeon).", "PBE0 single point, 5 runs (8 atoms): from 26 s (75 k-points) to 88 s (75 k-points, spin-polarised) on 16 vCPUs, summing to 3.9 min.", "PBEsol+U single point (8 atoms, 16 k-points, spin-polarised): 4 s on 4 vCPUs (Intel Xeon 6975P-C).", "PBE0 relaxation (8 atoms, 75 k-points, 4 steps): 1.7 min on 16 vCPUs (AMD EPYC).", "r²SCAN single point with band energies, 2 runs (8 atoms, 147 k-points): 13 s (bands at 3 k-points) and 24 s (bands at 90 k-points) on 4 vCPUs (AMD EPYC).", "Together these used 1.7 vCPU-hours."]}}